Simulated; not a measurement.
{"formula": "RbBaCrF6", "space_group": "Imma", "property": "band gap", "method": {"name": "HSE06, without phonons or spin–orbit coupling", "program": "dft", "known_error": "In our tests on 44 magnetic insulators of 3d metals, HSE06 missed the measured gap, mostly an edge of absorption, by 0.7 eV on average, and was usually too wide."}, "notes": ["Excitations within a partly filled d shell can absorb light far below this gap.", "Coordinates of k are in the reciprocal axes of the conventional cell.", "The remaining notes are on the crystal's structure and ground state.", "r²SCAN+U can choose the wrong magnetic order, or give one to a crystal that really has none."], "caution": "The crystal's structure or ground state is in some doubt; see the notes after the results.", "structure": {"cell": {"a": 7.508, "b": 8.505, "c": 10.164}, "sites": [["Rb", "4e", 0, 0.25, 0.5878], ["Ba", "4a", 0, 0, 0], ["Cr", "4c", 0.25, 0.25, 0.25], ["F", "4e", 0, 0.25, 0.1895], ["F", "4e", 0, 0.25, 0.8643], ["F", "16j", 0.2056, 0.0932, 0.378]], "relaxed_in": "r²SCAN+U (U = 1 eV on Cr)", "starting_structure": "a calculated one from the Alexandria database"}, "values": {"band_gap_eV": 4.67, "gap_type": "direct", "valence_top_at": "Γ", "conduction_bottom_at": "Γ", "least_direct_gap_eV": 4.67, "sizes_of_the_largest_moments_within_atomic_spheres_μB": {"Cr": 2.41}}, "ground_state": {"method": "r²SCAN+U", "program": "dft", "energy_above_hull_meV_per_atom": 54, "band_gap_eV": 2.92, "magnetic_order": "ferromagnetic", "kind_of_order_is_decided_in_this_method": false}, "notes_on_the_results": {"notes": ["Both edges belong to the majority spin.", "The valence bands are as high at the zone-boundary point k = (0, 0, 1), to within 0.01 eV.", "The remaining notes are on the crystal's structure and ground state.", "The magnetic order is undecided, since the lowest states are too close to rank with confidence.", "The gap depends on the order: in r²SCAN+U and on the same k-points, another state, with opposed spins and no net moment, has a gap that is 0.07 eV wider."]}, "run_times": {"this_property": ["HSE06 single point with band energies (18 atoms, 3×3×3 k-mesh, bands at 6 k-points, spin-polarised): 88 s on 16 vCPUs (Intel Xeon)."]}}